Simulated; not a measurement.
{"formula": "Fe2NiRuP2", "space_group": "Pmc2_1", "property": "Mössbauer parameters", "of": {"nucleus": "99Ru"}, "method": {"name": "r²SCAN", "program": "dft", "known_error": "In our tests its isomer shifts missed 11 measured ones by 0.06 mm/s on average, of a range of 1.9."}, "notes": ["The parameters are for atoms at rest. Velocities are for the γ ray of 89.4 keV. The coupling is eQVzz, for the excited level's tabulated quadrupole moment Q of +231 mb (Stone, IAEA, INDC(NDS)-0833, 2021).", "The hyperfine field rests on the calculated magnetic order, leaves out its orbital and dipolar parts, which can be as large, and isn't given as a value. In our tests on two oxides, with parallel spins, it was 0.9 and 2.9 times the measured one.", "The isomer shift is against Ru metal, from the density at the nucleus by a straight line that is fitted to the measured shifts of 11 sites. Four of those are complex ions, which we calculated in salts of our own choice. We haven't compared this nucleus's calculated couplings with measured ones.", "The gradients are those of the magnetic state, whose order, uneven filling of the orbitals or slight distortion can give a site a gradient or an asymmetry that the structure's symmetry forbids.", "The remaining notes are on the crystal's structure and ground state.", "r²SCAN puts the magnetic metals Cr, Fe and Co too low in energy beside many of their compounds, so one that has been made can seem unstable, most of all where that element is among its competing phases.", "r²SCAN can give a metal moments that are too large, or that the real one lacks, and can choose the wrong order."], "values": {"sites": {"Ru": {"isomer_shift_mm_per_s": -0.65, "quadrupole_coupling_mm_per_s": 0.18, "Vzz_1e21_V_per_m2": 2.32, "asymmetry": 0.73, "Vzz_axis": "at 72° to its shortest bond (to P)", "contact_hyperfine_field_T": null}}}, "structure": {"cell": {"a": 3.569, "b": 6.604, "c": 5.783}, "sites": [["Fe", "2a", 0, 0.0739, 0], ["Fe", "2b", 0.5, 0.1815, 0.335], ["Ni", "2a", 0, 0.3194, 0.6068], ["Ru", "2b", 0.5, 0.408, 0.9427], ["P", "2a", 0, 0.3612, 0.2224], ["P", "2b", 0.5, 0.1254, 0.7081]], "relaxed_in": "r²SCAN", "starting_structure": "a calculated one from the Open Quantum Materials Database"}, "ground_state": {"method": "r²SCAN", "program": "dft", "energy_above_hull_meV_per_atom": 22, "magnetic_order": "ferromagnetic"}, "notes_on_the_results": {"notes": ["At Ru the calculation gives a contact hyperfine field of −12.4 T, counted as positive along the crystal's net spin moment.", "By Löwdin's projections, Ru's d orbitals hold 7.56 electrons, and dxy + dx²−y² − (dxz + dyz)/2 − dz² is +0.05, with z along the axis of Vzz. These counts move charge from anions to cations, so they compare only between sites with like neighbours, and to about 0.03 electron. A positive imbalance makes Vzz more positive, but uneven p orbitals, which aren't counted, often outweigh it."]}, "run_times": {"this_property": ["r²SCAN single point with electric field gradients, 2 runs (12 atoms, spin-polarised): 84 s (660 k-points) and 2.3 min (1,344 k-points) on 16 vCPUs (AMD EPYC).", "r²SCAN single point (12 atoms, 660 k-points, spin-polarised): 95 s on 16 vCPUs (AMD EPYC).", "Together these used 84 vCPU-minutes."]}}